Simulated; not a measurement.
{"formula": "Li3ScTi2Se6", "space_group": "C2/m", "property": "a calculation that gave no result", "of": {"calculation": "Bader's analysis"}, "method": {"name": "Bader's analysis, for the crystal as relaxed in r²SCAN", "program": "dft"}, "notes": ["The remaining notes are on the crystal's structure and ground state.", "r²SCAN can give a metal moments that are too large, or that the real one lacks, and can choose the wrong order."], "caution": "The crystal's structure or ground state is in some doubt; see the notes after the results.", "structure": {"cell": {"a": 6.512, "b": 11.313, "c": 6.764, "beta": 108.9}, "sites": [["Li", "2a", 0, 0, 0], ["Li", "4g", 0, 0.3359, 0], ["Sc", "2d", 0, 0.5, 0.5], ["Ti", "4h", 0, 0.1701, 0.5], ["Se", "4i", 0.2372, 0, 0.7359], ["Se", "8j", 0.2504, 0.1699, 0.2609]], "relaxed_in": "r²SCAN", "starting_structure": "a calculated one from the Alexandria database"}, "ground_state": {"method": "r²SCAN", "program": "dft", "energy_above_hull_meV_per_atom": 24, "magnetic_order": "ferromagnetic", "kind_of_order_is_decided_in_this_method": false}, "notes_on_the_results": {"notes": ["The DFT code has no result, since this run didn't finish.", "The remaining notes are on the crystal's structure and ground state.", "The magnetic order is undecided, since an order that lay near or below parallel spins in rougher runs has no final run on this structure.", "A distortion to a lower symmetry strains the crystal by up to 0.3% and shifts atoms by up to 0.06 Å, which is averaged out in the structure that is given.", "The ground state's bands, in r²SCAN, touch or overlap only slightly, and that functional can close a real gap."]}, "run_times": {"this_calculation": ["r²SCAN single point with Bader charges, with its SCF unconverged, 2 runs (48 atoms, 112 k-points, spin-polarised): 92 min to 4.5 h each on 16 vCPUs (Intel Xeon).", "r²SCAN single point with Bader charges, out of memory (48 atoms, 112 k-points, spin-polarised): 3 s on 32 vCPUs (Intel Xeon).", "Together these used 96 vCPU-hours."]}}